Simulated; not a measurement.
{"formula": "Ta2RhPt", "space_group": "Cmmm", "property": "optical response and colour of a metal", "method": {"name": "r²SCAN", "program": "dft", "known_error": "In our tests on 21 metals, its reflectance near 633 nm missed the measured one by 4 percentage points in the median, but by 19 to 28 in copper, TiN and AuAl₂, and in an earlier test by 38 in VN."}, "notes": ["The spectrum is that of independent particles, without local fields or spin–orbit coupling. The free electrons' damping isn't calculated, but taken as 0.1 eV. The transitions between bands are smeared by 0.1 eV, and their lifetimes, which would smooth peaks and dips, are left out.", "A reflectance is a flat surface's at normal incidence, and the colour is that of its mirror reflection in daylight. They and ε are means over polarisations. The film is free-standing and has that mean ε, and the sunlight is AM1.5G. The sphere is far smaller than the wavelength, and a value for a range is a mean over photon energy. The dip is the lowest clear local minimum from 390 to 750 nm, and its place is only rough.", "The lowest plasmon is taken as the first energy at which ε₁ rises through zero with an ε₂ under 2, or under 5 if that zero is sharp. The strongest peak of energy loss can lie far higher. Over 8 eV ε₁ often grazes zero, so the plasmon can be many eV wide, and another zero could have counted. Its energy hasn't been tested against measurement."], "values": {"unscreened_plasma_energy_of_free_electrons_eV": 6.9, "least_unscreened_plasma_energy_over_polarisations_eV": 6.85, "polarisation_of_plasmon_and_onset": "none, as they are those of the mean ε", "lowest_plasmon_eV": 14.2, "interband_onset_eV": null, "reflectance_percent": {"450 nm": 57, "550 nm": 60, "633 nm": 57, "650 nm": 56}, "permittivity_at_633_nm": {"ε1": 4.0, "ε2": 32}, "dip_in_reflectance": {"wavelength_nm": 720, "reflectance_percent": 55}, "interband_ε2": {"0.5 eV": 25, "0.75 eV": 19, "1 eV": 21, "1.25 eV": 21, "1.5 eV": 23, "2 eV": 32, "3 eV": 16, "5 eV": 13}, "colour_CIELAB": {"L*": 82, "a*": -3, "b*": 2, "C*": 4}, "sunlight_absorbed_by_an_opaque_piece_percent": 37, "daylight_through_a_10_nm_film_percent": 14, "width_of_hyperbolic_range_eV": 0.0, "absorption_of_a_small_sphere_in_water_um2_per_um3": {"400 to 700 nm": 12, "700 to 1350 nm": 5.6}, "mean_interband_ε2_from_800_to_2500_nm": 21}, "structure": {"cell": {"a": 5.639, "b": 7.974, "c": 2.82}, "sites": [["Ta", "4e", 0.25, 0.25, 0], ["Rh", "2c", 0.5, 0, 0.5], ["Pt", "2d", 0, 0, 0.5]], "relaxed_in": "r²SCAN", "starting_structure": "a calculated one from the Alexandria database"}, "ground_state": {"method": "r²SCAN", "program": "dft", "energy_above_hull_meV_per_atom": 21, "magnetic_order": "none"}, "notes_on_the_results": {"notes": ["The free electrons' plasma energy is 6.90 eV (6.8 along a, 6.9 along b and 6.9 along c). The mean ε₁ first rises through zero at 1.43 eV, but with an ε₂ of 23 that is too damped to count as a plasmon. The lowest zero that is sharp, or has little loss, is the plasmon at 14.20 eV.", "Up to 8 eV, the mean ε₂ of the transitions between bands has a local peak of 32 at 2.0 eV. It is already over 1 at 0.3 eV, the lowest energy that is looked at, so no onset is given. A clear window, in which it stays under 1 just above the plasmon, is looked for only where the plasmon lies under 5 eV.", "At 633 nm, by axis, ε is 4.6 + 40i along a, 2.4 + 15i along b and 5.1 + 41i along c. Depending on the polarisation, it reflects 63% along a, 46% along b and 63% along c, a contrast of 17 points.", "The absorption of a small sphere of it in water has no strong, clear peak between 0.5 and 5 eV, but rises to 39 μm² per μm³ by 5 eV. The sphere's plasmon needs ε₁ near −3.5 and a small ε₂.", "From 2.05 eV to 5.58 eV, ε₁ is negative for one polarisation and positive for another, and that is the widest of several such stretches. But to count as hyperbolic it has to be larger in size than ε₂ in both, and no such range is 0.05 eV wide. Within that stretch it comes nearest at 5.16 eV, where ε is −3.6 + 11i along a, 4.6 + 14i along b and −3.4 + 12i along c.", "The remaining notes are on the crystal's structure and ground state.", "The crystal lies 21 meV per atom above another structure of this formula, one from Alexandria in space group P4/mmm."]}, "run_times": {"this_property": ["r²SCAN single point with independent-particle optics (4 atoms, 960 k-points, 480-point k-mesh for the optics, 72 bands, k·p interpolation between the k-points): 64 s on 4 vCPUs (Intel Xeon)."]}}